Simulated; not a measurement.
{"formula": "TaNbO5", "space_group": "Cc", "property": "Seebeck coefficient against doping and temperature", "of": {"carriers": "electrons"}, "method": {"name": "Boltzmann equation at a constant relaxation time, on HSE06's bands with spin–orbit coupling, as our own script fitted them to its levels and r²SCAN's", "program": "The DFT code and BoltzTraP2 26.3.1", "known_error": "In our only tests with gaps over 1 eV in r²SCAN, on three oxides and TiCoSb, whose gaps reach 2.2 eV, it fell short of all 14 measured coefficients, typically by a third."}, "notes": ["BoltzTraP2 interpolated the bands from 267 k-points that symmetry leaves distinct, and misses further points near the edges by about 1 meV.", "Each mass is that of one parabolic band with as many electrons and the same conductivity or Seebeck coefficient.", "The values without an axis are for grains of all orientations side by side. In so low a symmetry the axes are the conductivity's principal ones, which are found anew at each doping and temperature.", "While one sign of carrier conducts, the coefficient depends on how the relaxation time changes with energy, and not on its length. The second set of values has scattering in proportion to the density of states, which in doped crystals missed measurements by more, nearly always falling short, and sometimes had the wrong sign.", "The highest power factor is sought among the dopings of 10¹⁷ to 10²¹ per cm³ that give the coefficient the carriers' own sign, and leave the Fermi level within 0.5 eV of the gap.", "Doping only moves the Fermi level in the static crystal's bands, which is crude at 10²¹ per cm³. Phonon drag and polarons are left out, and whether the crystal can be so doped or so heated isn't calculated.", "The remaining notes are on the crystal's structure and ground state.", "Another structure of this formula, one from our own calculations in space group P-1, lies 47 meV per atom below the crystal.", "In a wide-gap oxide of Ti, V, Nb, Ta, Mo or W, the gap in r²SCAN is typically 0 to 15% below the measured edge of absorption, by our tests."], "values": {"net_doping_per_cm3": [1e+18, 1e+19, 1e+20, 1e+21], "seebeck_coefficient_microvolt_per_K": {"300 K": [-540, -343, -160, -52], "600 K": [-642, -444, -253, -102], "900 K": [-711, -513, -318, -145]}, "seebeck_coefficient_with_scattering_by_density_of_states_microvolt_per_K": {"300 K": [-483, -287, -111, 21], "600 K": [-572, -374, -182, -13], "900 K": [-633, -435, -239, -57]}, "seebeck_coefficient_by_axis_microvolt_per_K": {"best conducting": {"300 K": [-540, -344, -162, -49], "600 K": [-640, -443, -250, -92], "900 K": [-702, -504, -308, -129]}, "second": {"300 K": [-537, -340, -156, -49], "600 K": [-639, -441, -250, -111], "900 K": [-721, -523, -330, -167]}, "third": {"300 K": [-540, -344, -159, -78], "600 K": [-660, -463, -275, -151], "900 K": [-755, -557, -364, -200]}}, "conductivity_over_relaxation_time_1e18_per_ohm_m_s": {"300 K": [0.026, 0.26, 2.5, 17], "600 K": [0.021, 0.21, 2.0, 14], "900 K": [0.014, 0.14, 1.4, 10]}, "conductivity_over_relaxation_time_by_axis_1e18_per_ohm_m_s": {"best conducting": {"300 K": [0.056, 0.56, 5.4, 38], "600 K": [0.045, 0.45, 4.3, 29], "900 K": [0.03, 0.3, 2.9, 21]}, "second": {"300 K": [0.015, 0.15, 1.5, 9.0], "600 K": [0.012, 0.12, 1.1, 7.4], "900 K": [0.0082, 0.082, 0.79, 6.0]}, "third": {"300 K": [0.0069, 0.069, 0.67, 4.6], "600 K": [0.0057, 0.057, 0.55, 4.3], "900 K": [0.0045, 0.045, 0.44, 3.9]}}, "fermi_level_above_the_conduction_band_bottom_eV": {"300 K": [-0.1, -0.04, 0.04, 0.19], "600 K": [-0.26, -0.14, -0.01, 0.16], "900 K": [-0.46, -0.28, -0.1, 0.11]}, "conductivity_mass_in_electron_masses": {"300 K": [1.1, 1.1, 1.1, 1.6], "600 K": [1.4, 1.4, 1.4, 2.1], "900 K": [2.0, 2.0, 2.1, 2.7]}, "seebeck_mass_in_electron_masses": {"300 K": [1.4, 1.4, 1.5, 1.7], "600 K": [1.6, 1.6, 1.6, 1.8], "900 K": [1.8, 1.8, 1.8, 1.9]}, "highest_power_factor_over_relaxation_time_1e10_W_per_m_K2_s": {"300 K": 6.6, "600 K": 16, "900 K": 22}, "doping_at_that_power_factor_per_cm3": {"300 K": 1e+20, "600 K": 4e+20, "900 K": 7e+20}, "seebeck_coefficient_at_that_power_factor_microvolt_per_K": {"300 K": -137, "600 K": -153, "900 K": -174}, "gap_of_these_bands_eV": 4.31}, "structure": {"cell": {"a": 8.301, "b": 6.425, "c": 7.726, "beta": 117.77}, "sites": [["Ta", "4a", 0, 0.0145, 0], ["Nb", "4a", 0.0032, 0.4426, 0.3179], ["O", "4a", 0.0026, 0.0965, 0.2367], ["O", "4a", 0.0305, 0.2961, 0.9322], ["O", "4a", 0.2405, 0.4505, 0.3386], ["O", "4a", 0.2679, 0.0347, 0.6163], ["O", "4a", 0.4852, 0.2049, 0.0181]], "relaxed_in": "r²SCAN", "starting_structure": "a calculated one from the Alexandria database"}, "ground_state": {"method": "r²SCAN", "program": "dft", "energy_above_hull_meV_per_atom": 50, "magnetic_order": "none"}, "notes_on_the_results": {"notes": ["The bands are r²SCAN's, corrected by a fit to HSE06's own levels at 42 k-points. Near the edges the fit misses a point that is left out of it by about 6 meV, on average.", "The bands have a gap of 4.31 eV, against a gap of 3.31 eV in r²SCAN with spin–orbit coupling.", "Within 0.3 eV of their bottom, the conduction bands have minima at Γ (one valley) and at a point near k = (0.01, 0.27, 0) (2 valleys, in one spin–orbit branch, 0.28 eV higher). Here k is in the reciprocal axes of the conventional cell. Valleys with a barrier of under 15 meV between them count as one. Where the coupling parts the spins, a valley that is named for a point may lie beside it."]}, "run_times": {"this_property": ["r²SCAN+SOC single point with band energies, 6 runs (14 atoms, 60 k-points): from 15 s (bands at 68 k-points) to 42 s (bands at 80 k-points) on 16 vCPUs, summing to 2.7 min.", "Gaussian-process model of a hybrid's correction to the bands, 3 runs: 3 s each on 4 vCPUs (AMD EPYC), summing to 9 s.", "HSE06+SOC single point with band energies, 2 runs (14 atoms, 30 k-points, light settings): 3.1 min (bands at 12 k-points) and 3.3 min (bands at 18 k-points) on 16 vCPUs.", "BoltzTraP2, band interpolation and Boltzmann transport (14 atoms, 26 bands, 267 irreducible k-points): 15 s on 4 vCPUs (AMD EPYC).", "BoltzTraP2, band interpolation and search for valleys (14 atoms, 26 bands, 267 irreducible k-points): 6 s on 4 vCPUs (AMD EPYC).", "Together these used 2.5 vCPU-hours."]}}